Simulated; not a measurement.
{"material": "amorphous SiO₂/largely crystalline HfO₂ with an oxide layer of 75% Ga and 25% Sc", "family": "dipole layers between amorphous silica and largely crystalline hafnia", "design": {"dopant": "Sc", "codopant": "Ga", "share": 75}, "added_cations_1e14_per_cm2": {"Ga": 5.44, "Sc": 1.81}, "method": "Learned potentials made this structure. NEP89 quenched the two films, and PET-MAD relaxed them, and then, with every mass set to 25 u, melted the middle of the stack at 5000 K, held it at 3200 K for 4.5 ps, cooled it to 1400 K in 9 ps and then to 100 K, and relaxed it. r²SCAN at 500 eV (PAW, Γ point, dipole correction) then relaxed it for up to 12 steps, towards 0.12 eV/Å. Atoms tagged 0 stayed where the potentials put them, and those tagged 2 moved as one body. The undoped stacks' and crystalline oxides' values were calculated beforehand in the DFT code, with the same PAW files. A threshold shift is the vacuum step of a blank, which is the same stack with a layer of HfO₂, less this stack's.", "check_against_measurements": "This method missed its check: for six elements, differences between mean shifts were 0.32 V off, where 0.25 was allowed and predicting no change gives 0.44. That supports a large change's direction, and not its size. The other quantities are unchecked. No measured shift was compared for Ga. Measured with Sc alone, in other stacks: −0.05 V for a whole film of its oxide, with fixed charge taken out (Adachi et al., ECS Transactions 11(4), 157, 2007).", "limits": "There is no silicon channel, gate metal or fixed charge, and the layer was put at the interface by hand. The potentials have no explicit long-range electrostatics. PET-MAD's energies favour large dipoles more than r²SCAN's do, so it probably exaggerates differences between layers. The slab's free faces can set its gap. The melt's height is fixed by an assumed volume for each oxide, which the added thickness mostly repeats.", "note": "This is one small glass. Its step scatters from glass to glass by 0.6 to 1.2 V, depending on the layer, so only the mean of many is a prediction. A state's shares are as the DFT code divides it among the atoms, and another division would give other shares.", "zero_of_the_shifts": "The blank only adds HfO₂ to HfO₂, which should shift nothing, yet its vacuum step lies 0.26 ± 0.05 V from that of the stack with no layer, for an unknown cause. So the zero of these shifts is unsure by about that much, and those from the blank were mostly more negative than the measured ones.", "threshold_shift_of_all_cells_V": {"mean": 0.043, "standard_error": 0.068, "cells": 127, "mean_from_the_stack_with_no_layer": 0.308}, "r2SCAN": {"vacuum_step_hafnia_less_silica_eV": -0.571, "slab_gap_eV": 3.997, "highest_filled_state_shares": {"O": 0.96, "Si": 0.0, "Hf": 0.04, "Sc": 0.0, "Ga": 0.0}, "lowest_empty_state_shares": {"O": 0.56, "Si": 0.05, "Hf": 0.05, "Sc": 0.15, "Ga": 0.2}, "threshold_shift_V": -0.659, "largest_force_left_eV_per_angstrom": 0.07, "dopants": {"Ga": {"effective_coordination_number": 4.1, "oxygen_bond_angstrom": 1.856, "share_of_its_oxygens_on_Si": 0.33, "share_of_its_oxygens_on_Hf": 0.56}, "Sc": {"effective_coordination_number": 4.44, "oxygen_bond_angstrom": 2.068, "share_of_its_oxygens_on_Si": 0.6, "share_of_its_oxygens_on_Hf": 0.5}}, "Si_O_Si_bridges": 43, "oxygens_on_one_Si": 10, "O_O_bonds": 0}, "structure_from_the_learned_potentials": {"cell_angstrom": [10.5, 10.5, 29.0], "elements": "O Si O O Si Si O O O O O Si O Si O Si O O Si O O O O Si Si O Si O Si O Si O O O Si Si O O Si O O O Si O Si O Si Si Si O O O Si Si O O O Si O O O O O O O Si O O O O O O O O O Hf Hf O O O O O O O O Hf O O O O O O O Hf O O O O O O Hf Hf O O O O Hf O Hf Hf O O O Hf Hf O O O O Hf O O O Hf O Hf O O O Hf Hf Hf O Hf O Hf O Hf Hf Hf Hf O O Hf O O Sc O O O Ga O Ga Ga O Ga O O O O Ga Sc Ga O", "tags": "10000011001001100010110110111100101010111001000100110000111000100000101021221112222212211222121221111221111112211112122111212222222222111122111111111111111111111111", "positions_angstrom": [[8.333, 9.446, 9.87], [5.124, 1.172, 6.466], [5.323, 3.706, 8.804], [8.865, 1.651, 6.169], [7.66, 2.62, 6.688], [10.136, 1.412, 7.14], [7.958, 2.234, 12.736], [3.821, 0.364, 10.706], [8.237, 4.099, 6.436], [4.528, 6.225, 8.81], [0.24, 8.169, 12.565], [8.641, 9.618, 8.296], [7.549, 8.554, 5.445], [4.999, 4.933, 13.876], [2.182, 1.972, 12.624], [0.167, 6.698, 8.83], [8.772, 8.165, 7.594], [3.753, 8.69, 9.272], [2.876, 9.971, 9.684], [9.89, 0.076, 8.018], [1.04, 2.972, 10.426], [4.235, 5.556, 12.59], [0.75, 8.021, 8.034], [9.251, 7.605, 13.055], [1.094, 7.964, 11.218], [2.434, 0.303, 8.33], [7.215, 8.818, 10.872], [8.024, 8.146, 12.089], [2.958, 5.47, 11.593], [3.355, 4.591, 10.28], [5.025, 7.752, 8.855], [9.002, 6.321, 5.626], [6.055, 1.822, 10.527], [10.246, 2.674, 8.168], [9.418, 1.542, 12.44], [6.013, 2.256, 9.001], [6.363, 2.175, 15.562], [3.163, 4.462, 7.407], [10.019, 2.739, 9.85], [1.808, 4.619, 12.361], [6.238, 9.942, 11.54], [3.552, 1.296, 6.086], [1.809, 5.321, 7.105], [4.151, 3.615, 14.482], [9.44, 5.14, 6.654], [1.423, 5.681, 8.658], [2.34, 0.419, 6.72], [1.271, 3.142, 12.023], [8.935, 7.883, 5.986], [7.305, 10.165, 7.572], [1.627, 9.363, 10.557], [10.273, 2.988, 12.733], [4.047, 4.688, 8.799], [1.264, 8.144, 6.485], [5.156, 1.198, 8.104], [0.493, 4.634, 6.384], [6.215, 7.879, 9.982], [5.255, 0.699, 11.38], [9.042, 3.92, 10.39], [9.471, 5.82, 8.132], [0.996, 1.225, 6.315], [10.416, 8.448, 5.582], [9.139, 5.984, 12.959], [2.024, 6.709, 6.238], [6.22, 2.295, 5.976], [6.49, 9.203, 6.524], [7.465, 2.416, 8.292], [5.609, 8.139, 7.379], [10.451, 7.188, 10.322], [2.268, 9.375, 6.198], [9.573, 1.398, 10.8], [5.518, 10.246, 5.789], [4.38, 5.046, 23.505], [5.553, 5.088, 19.842], [6.865, 10.294, 21.738], [8.34, 3.295, 23.124], [9.471, 6.688, 19.403], [5.513, 8.576, 19.928], [3.012, 5.034, 19.348], [1.615, 3.291, 21.739], [4.382, 8.543, 23.502], [6.862, 3.296, 21.742], [9.587, 3.303, 21.537], [4.383, 1.544, 23.502], [4.533, 8.767, 15.47], [5.75, 5.046, 22.032], [4.34, 10.297, 21.545], [4.948, 1.7, 17.702], [0.853, 1.08, 16.023], [1.615, 6.791, 21.741], [1.94, 1.539, 23.552], [9.635, 1.547, 23.491], [8.202, 5.04, 19.738], [0.501, 5.042, 22.024], [9.198, 8.092, 14.597], [7.194, 8.546, 23.553], [1.939, 5.039, 23.554], [0.157, 1.593, 19.896], [3.034, 8.509, 19.603], [5.478, 1.596, 20.0], [1.45, 1.568, 17.905], [0.504, 8.541, 22.022], [4.336, 6.797, 21.546], [5.195, 4.186, 17.503], [8.206, 1.25, 19.134], [0.219, 3.22, 17.93], [7.094, 1.411, 17.377], [2.775, 3.231, 17.417], [10.082, 10.231, 15.425], [0.505, 1.541, 22.021], [7.195, 1.544, 23.552], [3.734, 1.261, 15.417], [3.085, 6.953, 17.482], [9.493, 10.269, 19.515], [4.226, 3.251, 19.233], [1.94, 8.543, 23.552], [5.162, 5.938, 15.095], [6.864, 6.794, 21.742], [1.617, 10.292, 21.736], [1.454, 4.885, 17.869], [0.515, 6.811, 18.101], [0.435, 10.277, 18.189], [9.633, 5.047, 23.498], [9.311, 3.227, 19.403], [9.635, 8.543, 23.493], [8.341, 6.793, 23.126], [4.335, 3.3, 21.547], [9.588, 6.796, 21.537], [7.193, 5.044, 23.555], [3.085, 3.29, 23.131], [8.341, 10.293, 23.122], [5.752, 1.544, 22.031], [9.591, 10.295, 21.537], [3.087, 10.291, 23.128], [0.239, 8.477, 19.917], [6.901, 5.118, 18.179], [2.918, 1.596, 19.48], [4.119, 6.77, 19.393], [3.087, 6.791, 23.131], [5.753, 8.545, 22.03], [4.278, 0.033, 19.395], [8.326, 8.573, 19.079], [0.217, 4.964, 19.778], [1.59, 8.572, 18.169], [2.979, 10.217, 17.686], [5.882, 10.047, 17.737], [10.076, 6.855, 16.137], [7.811, 3.322, 17.838], [5.728, 6.982, 17.83], [0.802, 5.366, 16.073], [4.46, 2.894, 16.314], [6.417, 4.251, 13.332], [3.501, 1.944, 13.778], [4.279, 10.273, 16.366], [2.385, 6.969, 11.354], [6.502, 2.411, 13.803], [0.617, 8.631, 16.244], [8.485, 6.333, 17.518], [9.766, 0.385, 13.468], [5.094, 1.427, 12.866], [6.63, 8.522, 18.461], [8.513, 4.325, 12.237], [4.479, 7.158, 16.249], [8.474, 0.293, 16.443]]}, "structure_after_r2SCAN": {"cell_angstrom": [10.5, 10.5, 29.0], "elements": "O Si O O Si Si O O O O O Si O Si O Si O O Si O O O O Si Si O Si O Si O Si O O O Si Si O O Si O O O Si O Si O Si Si Si O O O Si Si O O O Si O O O O O O O Si O O O O O O O O O Hf Hf O O O O O O O O Hf O O O O O O O Hf O O O O O O Hf Hf O O O O Hf O Hf Hf O O O Hf Hf O O O O Hf O O O Hf O Hf O O O Hf Hf Hf O Hf O Hf O Hf Hf Hf Hf O O Hf O O Sc O O O Ga O Ga Ga O Ga O O O O Ga Sc Ga O", "tags": "10000011001001100010110110111100101010111001000100110000111000100000101021221112222212211222121221111221111112211112122111212222222222111122111111111111111111111111", "positions_angstrom": [[8.336, 9.456, 9.866], [5.124, 1.172, 6.466], [5.323, 3.706, 8.804], [8.865, 1.651, 6.169], [7.66, 2.62, 6.688], [10.136, 1.412, 7.14], [8.006, 2.231, 12.63], [3.826, 0.355, 10.661], [8.237, 4.099, 6.436], [4.528, 6.225, 8.81], [0.213, 8.179, 12.54], [8.641, 9.618, 8.296], [7.549, 8.554, 5.445], [5.057, 4.933, 13.65], [2.182, 2.01, 12.352], [0.167, 6.698, 8.83], [8.772, 8.165, 7.594], [3.753, 8.69, 9.272], [2.864, 9.963, 9.674], [9.89, 0.076, 8.018], [0.981, 3.2, 10.351], [4.298, 5.644, 12.416], [0.75, 8.021, 8.034], [9.217, 7.614, 13.009], [1.069, 7.985, 11.198], [2.434, 0.303, 8.33], [7.216, 8.78, 10.829], [8.002, 8.029, 11.995], [2.953, 5.514, 11.532], [3.322, 4.579, 10.249], [5.025, 7.752, 8.855], [9.002, 6.321, 5.626], [6.1, 1.764, 10.495], [10.246, 2.674, 8.168], [9.471, 1.558, 12.366], [6.013, 2.256, 9.001], [6.338, 2.157, 15.347], [3.163, 4.462, 7.407], [9.989, 2.814, 9.818], [1.839, 4.679, 12.366], [6.235, 9.885, 11.504], [3.552, 1.296, 6.086], [1.809, 5.321, 7.105], [4.166, 3.627, 14.196], [9.44, 5.14, 6.654], [1.423, 5.681, 8.658], [2.34, 0.419, 6.72], [1.257, 3.244, 11.94], [8.935, 7.883, 5.986], [7.305, 10.165, 7.572], [1.604, 9.384, 10.54], [10.289, 3.027, 12.683], [4.047, 4.688, 8.799], [1.264, 8.144, 6.485], [5.156, 1.198, 8.104], [0.493, 4.634, 6.384], [6.233, 7.844, 9.94], [5.27, 0.642, 11.312], [8.959, 3.947, 10.36], [9.471, 5.82, 8.132], [0.996, 1.225, 6.315], [10.416, 8.448, 5.582], [9.196, 5.982, 13.046], [2.024, 6.709, 6.238], [6.22, 2.295, 5.976], [6.49, 9.203, 6.524], [7.465, 2.416, 8.292], [5.609, 8.139, 7.379], [10.427, 7.197, 10.309], [2.268, 9.375, 6.198], [9.652, 1.439, 10.726], [5.518, 10.246, 5.789], [4.397, 5.003, 23.093], [5.568, 5.059, 19.458], [6.882, 10.252, 21.326], [8.357, 3.253, 22.713], [9.476, 6.65, 19.006], [5.535, 8.529, 19.528], [3.02, 5.008, 18.969], [1.632, 3.249, 21.327], [4.4, 8.501, 23.09], [6.879, 3.254, 21.33], [9.604, 3.261, 21.125], [4.4, 1.502, 23.09], [4.524, 8.759, 15.088], [5.767, 5.003, 21.62], [4.357, 10.254, 21.133], [4.866, 1.615, 17.376], [0.899, 1.125, 15.649], [1.632, 6.749, 21.329], [1.957, 1.497, 23.14], [9.652, 1.504, 23.079], [8.212, 5.017, 19.361], [0.518, 5.0, 21.612], [9.07, 8.189, 14.5], [7.211, 8.504, 23.141], [1.956, 4.997, 23.142], [0.199, 1.505, 19.453], [3.044, 8.463, 19.21], [5.53, 1.546, 19.583], [1.449, 1.526, 17.546], [0.522, 8.498, 21.61], [4.353, 6.755, 21.135], [5.195, 4.122, 17.174], [8.204, 1.264, 18.887], [0.207, 3.183, 17.549], [7.04, 1.377, 17.165], [2.765, 3.186, 17.078], [10.119, 10.192, 15.31], [0.522, 1.499, 21.609], [7.212, 1.502, 23.14], [3.689, 1.247, 15.132], [3.098, 6.932, 17.095], [9.478, 10.232, 19.092], [4.214, 3.21, 18.89], [1.957, 8.5, 23.141], [5.307, 5.913, 14.864], [6.881, 6.752, 21.331], [1.634, 10.25, 21.324], [1.457, 4.833, 17.501], [0.517, 6.767, 17.703], [0.328, 10.208, 17.64], [9.65, 5.005, 23.086], [9.311, 3.191, 19.019], [9.652, 8.501, 23.081], [8.358, 6.751, 22.714], [4.352, 3.258, 21.135], [9.605, 6.753, 21.125], [7.21, 5.002, 23.143], [3.102, 3.248, 22.719], [8.358, 10.251, 22.711], [5.769, 1.502, 21.619], [9.608, 10.253, 21.125], [3.104, 10.248, 22.716], [0.254, 8.478, 19.495], [6.912, 5.073, 17.807], [2.918, 1.55, 19.141], [4.132, 6.734, 19.009], [3.104, 6.748, 22.719], [5.77, 8.503, 21.618], [4.268, -0.004, 19.008], [8.325, 8.525, 18.687], [0.228, 4.931, 19.381], [1.606, 8.525, 17.763], [2.943, 10.183, 17.316], [5.851, 9.989, 17.359], [10.121, 6.778, 15.772], [7.819, 3.285, 17.493], [5.739, 6.943, 17.448], [0.843, 5.286, 15.693], [4.447, 2.849, 16.015], [6.453, 4.228, 13.099], [3.459, 1.962, 13.536], [4.28, 10.251, 16.016], [2.364, 7.001, 11.29], [6.503, 2.386, 13.606], [0.755, 8.534, 15.818], [8.502, 6.268, 17.132], [9.792, 0.368, 13.346], [5.096, 1.396, 12.754], [6.638, 8.476, 18.055], [8.516, 4.346, 12.228], [4.509, 7.168, 15.899], [8.458, 0.269, 16.294]]}, "run_times": ["melt and quench of 2 cells with the learned potential PET-MAD, 64 runs (164 atoms): 2,055 to 5,384 s each on 4 vCPUs (AMD EPYC, Intel Xeon).", "r²SCAN relaxation, 128 runs (164 atoms): 103 to 858 s each on 16 vCPUs (AMD EPYC, Intel Xeon).", "HSE06 single point, 4 runs (164 atoms): 388 to 704 s each on 16 vCPUs (AMD EPYC, Intel Xeon)."]}